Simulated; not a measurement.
{"material": "amorphous Hf₆₀La₄₀ oxynitride with 46% N", "nominal_atomic_percent": {"Hf": 24.36, "La": 16.24, "N": 27.33, "O": 32.08}, "how_its_cells_were_made": "The learned potential PET-MAD-S 1.6 cooled 6 melts of about 99 atoms (starting temperature 4400 to 4500 K) at 97 to 99 K/ps, with its pressure corrected to DFT's, to 45% of their starting temperature, and then to 300 K in a few ps. VASP, in r²SCAN+rVV10 without spin, then relaxed each glass's atoms and volume at 0 K. Springs kept the hot anions from pairing. So fast a quench leaves more disorder than a real glass has, and the composition may really crystallise or unmix.", "cell": "Number 6 of 6. One cell's values scatter about the glass's.", "atoms_in_the_cell": {"Hf": 23, "La": 16, "N": 26, "O": 31}, "structure": {"method": "A learned potential's quench, last relaxed in r²SCAN+rVV10 by our DFT code.", "cubic_cell_side_angstrom": 11.47, "positions_angstrom": {"Hf": [[5.61, 10.11, 8.65], [9.63, 3.24, 11.45], [7.08, 4.26, 8.65], [0.49, 5.56, 1.2], [10.64, 9.65, 8.21], [9.41, 0.08, 0.68], [3.92, 1.09, 1.03], [2.68, 3.54, 2.33], [3.45, 2.28, 5.37], [9.77, 6.52, 4.04], [0.71, 2.01, 6.93], [6.4, 10.93, 0.36], [0.59, 4.19, 9.1], [4.24, 8.29, 6.54], [1.68, 7.36, 9.54], [9.55, 10.02, 5.26], [0.8, 7.2, 6.5], [7.0, 5.82, 1.72], [3.62, 5.16, 11.25], [1.02, 4.49, 4.89], [1.94, 10.44, 7.18], [5.96, 3.33, 0.13], [8.33, 3.26, 2.86]], "La": [[6.09, 7.24, 10.28], [0.14, 1.4, 3.31], [5.95, 4.79, 4.74], [8.11, 7.36, 7.25], [0.18, 8.99, 2.31], [6.6, 1.04, 5.9], [9.6, 6.84, 10.7], [3.32, 10.65, 3.89], [3.72, 4.96, 7.51], [4.32, 1.8, 8.98], [6.83, 9.11, 3.4], [3.51, 6.93, 3.39], [0.82, 0.45, 10.27], [8.71, 1.03, 8.87], [9.32, 3.83, 6.17], [3.34, 9.37, 0.25]], "N": [[7.94, 6.01, 9.24], [1.83, 3.75, 6.64], [10.97, 6.77, 2.46], [6.58, 3.63, 2.12], [10.86, 5.78, 5.61], [5.99, 8.35, 7.73], [4.78, 10.79, 1.72], [11.01, 8.83, 6.47], [5.22, 4.09, 9.51], [10.2, 1.42, 10.74], [4.74, 2.78, 6.79], [5.55, 5.55, 0.37], [2.42, 1.45, 2.52], [5.52, 9.57, 10.59], [8.86, 8.23, 4.56], [2.49, 5.53, 1.45], [5.73, 1.31, 11.29], [2.08, 0.72, 5.97], [11.16, 4.48, 10.93], [3.87, 3.21, 0.59], [1.1, 9.32, 9.08], [11.23, 2.69, 5.18], [2.46, 8.9, 2.42], [6.01, 6.68, 3.21], [3.32, 4.03, 4.17], [3.82, 10.29, 7.83]], "O": [[0.3, 6.24, 8.39], [0.6, 7.17, 11.29], [8.44, 5.03, 3.93], [7.82, 2.62, 4.69], [10.85, 10.7, 3.89], [1.84, 6.39, 4.98], [4.82, 9.04, 4.74], [0.15, 0.16, 7.98], [9.37, 8.42, 9.07], [7.84, 2.68, 7.59], [9.16, 10.74, 7.22], [7.19, 5.18, 6.74], [4.59, 6.43, 5.84], [2.98, 0.23, 11.0], [7.76, 7.35, 0.61], [2.29, 9.04, 5.83], [3.52, 7.25, 10.52], [0.68, 3.91, 2.71], [7.9, 3.27, 10.4], [1.65, 2.37, 9.03], [9.5, 1.92, 1.8], [2.36, 5.1, 9.59], [7.75, 10.76, 4.81], [4.74, 1.0, 4.56], [8.19, 11.05, 10.65], [9.01, 4.64, 1.36], [7.9, 10.66, 1.76], [11.13, 10.62, 0.67], [2.67, 7.22, 7.65], [6.32, 0.46, 8.27], [10.68, 3.12, 8.04]]}}, "density": {"method": "The volume that VASP's r²SCAN+rVV10 gave after the learned potential's quench.", "known_error": "It was 4% from the measured density (root mean square) in 45 oxide glasses and dense films.", "g_per_cm3": 7.91}, "thermal_conductivity": {"method": "Calculated by the harmonic theory of Allen and Feldman, in r²SCAN+rVV10 without spin, by our plane-wave PAW DFT code. That relaxed the cell's atoms again at its volume, to 0.003 eV/Å, and found its force constants by perturbation theory, at 500 eV and Γ. They were interpolated to 4×4×4 wavevectors, with the long-ranged forces of the Born charges. A mode's diffusivity sums its couplings to the others by the heat flux, and we gave that sum's delta function a Gaussian's standard deviation of 0.97 meV, which is four spacings of the lower half of the modes. The modes have Bose–Einstein statistics, and the structure is frozen at every temperature. Anharmonicity, the long free paths of sound waves, any electrons' heat and a film's interfaces are left out.", "known_error": "It usually reads low, and it failed its check on films. For about 55 bulk oxide glasses at room temperature, it gave a median 0.8 of the measured value, and 0.65 to 1.1 for eight in ten. About a quarter of those were measured as diffusivities, which we multiplied by our own heat capacities. For 19 oxide and nitride films the median was 0.8 too, but that range was 0.5 to 1.6, and it predicted the changes between one laboratory's films no better than assuming none. In–Zn and In–Ga–Zn oxides read 0.45 to 0.75, and no oxide of Hf or Zr could be checked. Other temperatures are nearly unchecked, and the cold values can be much lower still, as Si₃N₄'s was at 100 K.", "at_300_k_w_per_m_k": 0.692, "along_x_y_and_z_at_300_k_w_per_m_k": [0.658, 0.708, 0.71], "by_temperature_w_per_m_k": {"100 K": 0.392, "150 K": 0.507, "200 K": 0.591, "250 K": 0.65, "300 K": 0.692, "400 K": 0.744, "500 K": 0.772, "600 K": 0.789}}, "dielectric_response": {"method": "Perturbation theory in r²SCAN+rVV10 by our DFT code, on a shifted 2×2×2 mesh, with the ions' part from the harmonic modes at Γ. One soft mode can dominate that part in a cell.", "known_error": "These weren't themselves checked against measurements. In 356 oxide cells both constants were a median 2% above those of a method in VASP, whose static constant erred by about 25% against measured oxides. That one was 1.6 to 1.8 times too high for five of nine films with much La or Zr, and only 0.4 to 0.6 of the four highest measured constants, those of Nb₂O₅, SrTa₂O₆, LaLuO₃ and a bismuth borate.", "electronic_dielectric_constant": 5.35, "static_dielectric_constant": 21.7, "mean_born_charges_e": {"Hf": 4.28, "La": 4.17, "N": -3.2, "O": -2.64}}, "run_times": ["r²SCAN+rVV10 relaxation, perturbation theory with a field and Allen–Feldman sums in our DFT code (96 atoms): 842 s on 16 vCPUs (AMD EPYC)."]}